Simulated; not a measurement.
{"formula": "Ce5AgSn3", "space_group": "P6_3/mcm", "property": "a calculation that gave no result", "of": {"calculation": "magnetocrystalline anisotropy", "settings": {"functional": "r2SCAN", "self-consistent": false}}, "method": {"name": "magnetocrystalline anisotropy, for the crystal as relaxed in r²SCAN", "program": "dft"}, "notes": ["The remaining notes are on the crystal's structure and ground state.", "r²SCAN leaves the 4f electron of trivalent Ce at the Fermi level, which can make an insulator a metal. A partly filled 4f shell has several states in r²SCAN, and a calculation can end in one that is up to 0.1 eV per atom above the lowest.", "r²SCAN can give a metal moments that are too large, or that the real one lacks, and can choose the wrong order."], "structure": {"cell": {"a": 9.652, "c": 6.619}, "sites": [["Ce", "4d", "1/3", "2/3", 0], ["Ce", "6g", 0.2831, 0, 0.25], ["Ag", "2b", 0, 0, 0], ["Sn", "6g", 0.6283, 0, 0.25]], "relaxed_in": "r²SCAN", "starting_structure": "a calculated one from the Materials Project"}, "ground_state": {"method": "r²SCAN", "program": "dft", "energy_above_hull_meV_per_atom": 14, "magnetic_order": "ferromagnetic"}, "notes_on_the_results": {"notes": ["The anisotropy is not settled, since the spins' response to spin–orbit coupling could not be solved."]}, "run_times": {"this_calculation": ["r²SCAN single point with force-theorem magnetic anisotropy, stopped by an error (18 atoms, 96 k-points, spin-polarised): 3.2 min on 16 vCPUs (AMD EPYC)."]}}